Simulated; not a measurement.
{"formula": "AuInGeS3", "space_group": "Cmcm", "property": "phonon spectrum", "method": {"name": "harmonic phonons by finite displacements in r²SCAN", "program": "Our DFT code for the forces and phonopy 4.13 for the interpolation, with our own scripts for the force constants and sums", "known_error": "In our tests of r²SCAN, 11 of 136 crystals with a measured structure had an imaginary mode, and in 7 crystals whose lowest mode was at 20i to 73i cm⁻¹, VASP's lay within 9 cm⁻¹ of it."}, "notes": ["The force constants are from frozen waves at 6 distinct wavevectors, on a superlattice that is at least 7 Å across.", "The LO–TO splitting is from Born charges and ε∞ found by perturbation theory in our DFT code with r²SCAN.", "The optical frequencies at Γ are without the shift of the longitudinal modes.", "The zone's boundary is listed only where a wave doubles the cell.", "The dispersion's lines are in the reciprocal axes of the conventional cell, and run from Γ up to the wave that doubles the primitive cell. A point with * is interpolated, which is least sure for the lowest branches, and can make a real mode imaginary. At ζ = 0 the longitudinal modes have their shift for that direction. On a superlattice under 10 Å across, a low mode with * can be off by half or more, as one was in our test of HfVGe. A mode with * that lies below the lowest calculated one may be the interpolation's own error.", "A negative frequency is an imaginary one.", "Wavevectors q are in the reciprocal axes of the conventional cell. After ≡ comes the shortest equivalent one.", "The values leave out spin–orbit coupling."], "caution": "Some of these results are doubtful; see the notes after them.", "structure": {"cell": {"a": 3.762, "b": 13.667, "c": 10.082}, "sites": [["Au", "4c", 0, 0.3369, 0.25], ["In", "4a", 0, 0, 0], ["Ge", "4c", 0, 0.6808, 0.25], ["S", "4c", 0, 0.0597, 0.25], ["S", "8f", 0, 0.3684, 0.0223]], "relaxed_in": "r²SCAN", "starting_structure": "a calculated one from the Open Quantum Materials Database"}, "values": {"has_imaginary_modes": true, "most_imaginary_frequency_cm-1": -57, "most_imaginary_at": "Γ", "highest_frequency_cm-1": 351, "optical_frequencies_at_gamma_cm-1": [-57, 21, 45, 46, 57, 60, 68, 71, 73, 76, 78, 96, 108, 115, 161, 164, 165, 171, 191, 211, 224, 229, 237, 238, 245, 261, 269, 271, 280, 339, 340, 344, 345], "highest_longitudinal_frequency_at_gamma_cm-1": 351, "frequencies_at_zone_boundary_cm-1": {"q = (1, 0, 0) ≡ (0, 1, 0)": [-56, -40, 32, 39, 39, 50, 51, 60, 60, 60, 66, 69, 69, 82, 99, 102, 110, 151, 162, 170, 178, 180, 218, 228, 230, 240, 241, 264, 264, 265, 288, 291, 337, 339, 344, 346], "q = (1/2, 1/2, 0)": [-54, -44, 44, 51, 61, 63, 64, 69, 71, 77, 77, 84, 102, 106, 125, 132, 134, 162, 186, 197, 205, 212, 221, 225, 230, 246, 253, 266, 269, 273, 294, 296, 320, 327, 332, 337], "q = (1, 0, 1/2) ≡ (0, 1, 1/2)": [-34, -34, 44, 44, 48, 48, 53, 53, 65, 65, 73, 73, 77, 77, 106, 106, 136, 136, 162, 162, 177, 177, 224, 224, 236, 236, 250, 250, 263, 263, 294, 294, 341, 341, 345, 345], "q = (1/2, 1/2, 1/2)": [-24, -24, 46, 46, 64, 64, 72, 72, 75, 75, 82, 82, 104, 104, 137, 137, 142, 142, 195, 195, 208, 208, 219, 219, 251, 251, 258, 258, 264, 264, 297, 297, 326, 326, 334, 334], "q = (0, 0, 1/2)": [29, 29, 31, 31, 32, 32, 51, 51, 71, 71, 71, 71, 80, 80, 111, 111, 139, 139, 166, 166, 178, 178, 219, 219, 237, 237, 241, 241, 274, 274, 287, 287, 343, 343, 349, 349]}, "dispersion_cm-1": {"(ζ, 0, 0)": {"ζ = 0": [-57, 0, 0, 0, 21, 45, 46, 60, 60, 68, 71, 74, 76, 78, 96, 108, 115, 161, 164, 165, 191, 206, 211, 229, 237, 238, 245, 261, 269, 271, 274, 280, 339, 340, 344, 345], "ζ = 1/2*": [-54, -44, 45, 51, 61, 63, 64, 69, 71, 77, 77, 85, 101, 106, 123, 135, 135, 161, 186, 199, 209, 214, 216, 223, 229, 248, 252, 264, 272, 272, 294, 296, 320, 327, 332, 337], "ζ = 5/6*": [-60, -46, 30, 42, 46, 47, 53, 59, 60, 77, 84, 85, 88, 93, 94, 107, 116, 157, 184, 185, 194, 207, 215, 234, 234, 238, 245, 256, 267, 268, 272, 279, 334, 336, 341, 342], "ζ = 1": [-56, -40, 32, 39, 39, 50, 51, 60, 60, 60, 66, 69, 69, 82, 99, 102, 110, 151, 162, 170, 178, 180, 218, 228, 230, 240, 241, 264, 264, 265, 288, 291, 337, 339, 344, 346]}, "(0, ζ, 0)": {"ζ = 0": [-57, 0, 0, 0, 21, 45, 46, 57, 60, 68, 71, 73, 76, 80, 96, 108, 115, 162, 164, 165, 171, 191, 211, 224, 229, 237, 238, 261, 268, 269, 280, 293, 339, 340, 344, 347], "ζ = 1/2*": [-56, -27, 23, 24, 35, 45, 47, 57, 58, 65, 70, 71, 77, 80, 99, 101, 115, 157, 162, 167, 174, 185, 215, 226, 230, 239, 240, 262, 266, 267, 284, 293, 338, 339, 345, 345], "ζ = 1": [-56, -40, 32, 39, 39, 50, 51, 60, 60, 60, 66, 69, 69, 82, 99, 102, 110, 151, 162, 170, 178, 180, 218, 228, 230, 240, 241, 264, 264, 265, 288, 291, 337, 339, 344, 346]}, "(0, 0, ζ)": {"ζ = 0": [0, 0, 0, 21, 27, 45, 46, 57, 60, 68, 71, 73, 77, 78, 108, 115, 121, 161, 164, 165, 171, 191, 211, 224, 232, 237, 238, 245, 269, 271, 280, 302, 340, 344, 345, 351], "ζ = 1/4*": [12, 18, 27, 29, 37, 41, 48, 53, 55, 71, 72, 72, 80, 81, 107, 118, 123, 154, 165, 166, 172, 186, 214, 222, 234, 238, 239, 243, 271, 275, 278, 297, 341, 344, 346, 350], "ζ = 1/2": [29, 29, 31, 31, 32, 32, 51, 51, 71, 71, 71, 71, 80, 80, 111, 111, 139, 139, 166, 166, 178, 178, 219, 219, 237, 237, 241, 241, 274, 274, 287, 287, 343, 343, 349, 349]}}, "density_of_states": {"bin_width_cm-1": 20, "percent_of_modes": [0, 2, 10, 12, 6, 6, 5, 2, 2, 5, 6, 8, 7, 6, 5, 0, 8, 3], "percent_imaginary": 5.5}, "mean_frequency_cm-1": null, "zero_point_energy_meV_per_atom": null, "vibrational_entropy_J_per_K_mol_atoms": null, "isochoric_heat_capacity_J_per_K_mol_atoms": null}, "ground_state": {"method": "r²SCAN", "program": "our DFT code", "energy_above_hull_meV_per_atom": 81, "magnetic_order": "none"}, "notes_on_the_results": {"notes": ["There are imaginary modes at 5 of the 6 wavevectors that were calculated. The lowest calculated mode is 57i cm⁻¹ at Γ. It has 67% of its kinetic energy on Ge and 20% on In. Ge moves furthest. So the crystal would distort at 0 K, unless zero-point motion prevents it. Heat can make such a structure stable, which harmonic phonons can't show.", "The sums over the modes don't count as values, since they need every mode to be real. With every imaginary mode, which is 5.5% of all, taken as a real one of the same size, the sums over the zone give a mean frequency of 168 cm⁻¹, a zero-point energy of 31.2 meV per atom, and at 298 K an entropy of 37.0 and a heat capacity of 23.2 J/(K·mol of atoms). The lowest gap in the spectrum runs from 302 to 319 cm⁻¹.", "The remaining notes are on the crystal's structure and ground state.", "At its size, the gap in r²SCAN is typically 20 to 40% too narrow, by our tests, and can be under half the real one."]}, "run_times": {"this_property": ["Our DFT code, r²SCAN single point (12 atoms, 192 k-points): 20 s on 4 vCPUs (AMD EPYC).", "Our DFT code, r²SCAN single point, 54 runs: from 13 s (12 atoms, 192 k-points) to 43 s (24 atoms, 96 k-points) on 16 vCPUs (AMD EPYC), summing to 25 min.", "Our DFT code, r²SCAN DFPT permittivity and Born charges with their ground state (12 atoms, 96 k-points, 324-point k-mesh for the density and further k-points of its own for the field's response): 81 s on 16 vCPUs (AMD EPYC).", "phonopy, phonon spectrum and thermal properties from given force constants (12 atoms): 6 s on 4 vCPUs (Intel Xeon).", "phonopy, phonon density of states from given force constants (12 atoms): 3 s on 4 vCPUs (Intel Xeon).", "phonopy, phonon dispersion from given force constants (12 atoms): 2 s on 4 vCPUs (Intel Xeon).", "Together these used 7.0 vCPU-hours."]}}